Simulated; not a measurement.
{"formula": "VCu", "space_group": "P2_1/m", "property": "magnetic moments under pressure", "method": {"name": "r²SCAN, from cells of slightly less and more volume with the shape and atoms relaxed, at 0 K", "program": "dft", "known_error": "In our tests of r²SCAN on three strongly magnetic metals, the net moment's fall with pressure was within 12% of the measured one in two of them, but three times too small in YFe₂, and in 29 crystals whose d ln m/d ln V was 1 or more, another meta-GGA found no magnetic order in half, and typically differed by a factor of two in the rest."}, "notes": ["r²SCAN can give V, Cr or Mn moments that are too large, or that the real metal lacks, and may then make it far too soft. In one test, on ten metals in which a third or more of the atoms were of those elements and had at least 1 μB, three bulk moduli were 24 to 43% below the measured ones, and the rest within 18%.", "The remaining notes are on the crystal's structure and ground state.", "r²SCAN can give a metal moments that are too large, or that the real one lacks, and can choose the wrong order."], "values": {"log_moment_slope_with_log_volume": 2.39, "hydrostatic_bulk_modulus_GPa": 150}, "structure": {"cell": {"a": 2.526, "b": 4.283, "c": 4.672, "beta": 90.62}, "sites": [["V", "2e", 0.0131, 0.25, 0.3404], ["Cu", "2e", 0.5019, 0.25, 0.8505]], "relaxed_in": "r²SCAN", "starting_structure": "a calculated one from the Alexandria database"}, "ground_state": {"method": "r²SCAN", "program": "dft", "energy_above_hull_meV_per_atom": 59, "magnetic_order": "antiferromagnetic"}, "notes_on_the_results": {"notes": ["With 2% less and more volume (steps of 0.02 in ln V), and the shape and atoms relaxed, in the same magnetic order, the pressure changes by +3.14 and −2.85 GPa, which is a bulk modulus of 150 GPa. Each 1% of volume changes a by 0.45%, b by 0.33% and c by 0.22%, and the angles too.", "The integral of the spin density's size, which is 0.82 μB per atom, changes by −4.78% when squeezed and by +4.77% when stretched, so d ln m/d ln V is 2.39."]}, "run_times": {"this_property": ["r²SCAN relaxation in a fixed cell, 9 runs (8 atoms, 840 k-points, spin-polarised): from 15 s to 84 s (both of those: 3 steps) on 16 vCPUs, summing to 6.0 min."]}}